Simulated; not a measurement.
{"formula": "Si", "crystal": "Si", "space_group": "Fd-3m", "property": "how much a point defect lowers the lattice thermal conductivity", "of": {"defect": "Ag between the atoms", "charge": 1, "unpaired_electrons": 0, "masses_amu": {"Ag": 107.9}, "1e20_per_cm3_as_percent_of_the_atoms": 0.2}, "series": ["Defects between the atoms in Si, at a charge of +1, as scatterers of heat", "Ag between the atoms in Si, at each charge, as a scatterer of heat", "Ag between the atoms in different crystals, at a charge of +1, as a scatterer of heat"], "method": {"programs": "VASP 6.6.1 for the forces, phono3py 4.13 for three-phonon scattering and the Boltzmann equation, FourPhonon 1.3 for four-phonon scattering, and our own scripts for the sum over the three lowest branches, isotope scattering (by Tamura's formula), relaxations, force constants and T-matrix", "steps": ["The defect's spin and starting structure were taken from a separate search of ours in VASP, among several structures. By that search's energies in r²SCAN, set against HSE06's band edges, this is its stable charge for Fermi levels from 0 to 1.11 eV above the valence-band top, in a gap of 1.14 eV.", "It was relaxed in r²SCAN in supercells of 64 and 216 sites, and from r²SCAN's structure in HSE06 and in PBEsol in 64, each at that method's own lattice constants, in a uniform background charge. Since one k-point can distort a defect in the small supercell, r²SCAN relaxed it there with 4 symmetric ones, and the force that one alone then leaves was taken out of the other two methods' relaxations. Its distances and stretching constants are given for the large supercell in r²SCAN, and for the small one in the other two.", "In each of those, force constants were calculated for the guest and its first neighbours, and for any far-moved or spin-bearing atoms and their neighbours, by moves of ±0.02 Å, with symmetry used for equivalent atoms. HSE06 and PBEsol take the change from the small supercell to the large one from r²SCAN. Further out, to about 11 Å, the change in the force constants comes from the defect's strain and the pure crystal's third-order constants.", "Each phonon's rate of scattering is the T-matrix's, which holds to all orders for one defect in an endless crystal (after Mingo and others, 2010). It's averaged over the defect's orientations, multiplied by the concentration, and added to the phonon's other rates. A rate that is given for a frequency is a weighted mean over the phonons within about 12% of it, each scaled to it as the fourth power (or within about 20% and as the square, for the pure crystal's). So near a sharp resonance it can be far from the rate at that very frequency. Mass and bonds interfere, so their separate parts don't add up to the whole. A resonance here is a frequency at which one scattering channel's phase shift rises through an odd multiple of π/2, where that channel scatters as strongly as it can. It may be sharp or very broad, and is counted only if the shift goes on by at least 0.1π before it falls back. The shifts are found with the crystal's spectrum smoothed over about 0.2% of its highest frequency, so a resonance that needs a sharper feature of that spectrum, such as a flat band's edge, isn't counted. In 200 tests on coarser grids of frequencies and wavevectors, 96% gave the same result within 3%. In the others the lowest resonance moved by up to 60%, or was found on only one grid.", "The pure crystal was relaxed in each method, at 0 K and with no thermal expansion. HSE06's was relaxed in r²SCAN with the hybrid's change in the forces and stress added, as found in a supercell of 64 atoms.", "Its harmonic force constants come from moving each atom by ±0.02 Å, in r²SCAN in a supercell of 216 atoms. HSE06's and PBEsol's are those, plus the method's own difference from r²SCAN in 64 atoms. Each supercell has one k-point, away from Γ, and a cutoff of 420 eV.", "Its third- and fourth-order constants were fitted to the forces in small, randomly shaken supercells, in r²SCAN and in PBEsol. HSE06 has no fit of its own. It takes r²SCAN's, with the third order multiplied by 1.02, the ratio of the two methods' cubic forces in one shaken supercell.", "The conductivity is the lattice's alone, with three-phonon, four-phonon and natural isotope scattering, and is a mean over directions unless one is named. Relaxation times were summed over a mesh of 29,791 wavevectors, except in the three lowest branches, which our own script summed over 6,000 distinct ones that crowd towards Γ. There the three- and four-phonon rates are interpolated, with the three-phonon ones near Γ calculated on meshes two and four times as fine. For longer waves than were calculated, both are taken to fall as the square of the frequency. What the full solution of the Boltzmann equation adds to the relaxation times' result was taken from a mesh of 9,261 wavevectors, and the tunnelling between branches was added."], "known_error": "This method missed our pass mark against measurements at 300 K. For 11 impurities that give few free carriers, r²SCAN's added thermal resistivity is typically off by a factor of 1.6, either way, where the mark was 1.5. The worst three are off by 2.5 to 3, and the conductivity itself typically by 22%. Of 21 pairs of their samples that differ clearly, 15 are in the right order. A twelfth impurity gave no result. No interstitial is in that check. It's much worse for dopants that give free carriers. For five in Si, 3C-SiC and GaN, the measured added resistivity is typically four times r²SCAN's, and can be far more, probably because the carriers' own scattering is left out. So these values aren't those of a crystal with that many free carriers. The change in the force constants is cut off beyond the nearest atoms, in every method alike. Against r²SCAN's own forces for a frozen sound wave, on ten dopants, that put the bonds' part of the scattering off by about 10% in the middle of the acoustic band, and by a typical factor of 1.5 (2.7 at worst) at the lowest frequencies tested, either way. Against published calculations of 12 defects, r²SCAN's added resistivity is within 40% for nine. For three shallow dopants it's about two to four times smaller than theirs, which we haven't explained."}, "results": {"r²SCAN": {"mean_conductivity_at_300_K_without_free_carriers_W_per_m_K": {"pure": 159, "1e17 per cm³": 157, "1e18 per cm³": 149, "1e19 per cm³": 121, "1e20 per cm³": 60.0, "1e21 per cm³": 17.2}, "defects_per_cm3_that_lower_it_by": {"a tenth": 2.1e+18, "half": 5.1e+19}, "with_1e20_defects_per_cm3": {"fall_at_300_K_percent": 62, "added_thermal_resistivity_at_300_K_m_K_per_kW": 10, "conductivity_at_300_K_with_part_of_the_scattering_W_per_m_K": {"the change of the bonds alone, as if the guest had no mass": 111}, "other_conductivities_W_per_m_K": {"at 200 K": {"pure": 285, "with_defects": 79.7}, "at 400 K": {"pure": 110, "with_defects": 49.4}, "at 600 K": {"pure": 67.1, "with_defects": 36.6}, "with boundaries that limit free paths to 20 nm, at 300 K": {"pure": 17.9, "with_defects": 13.2}, "with boundaries that limit free paths to 100 nm, at 300 K": {"pure": 46.2, "with_defects": 25.2}, "with boundaries that limit free paths to 1000 nm, at 300 K": {"pure": 95.0, "with_defects": 37.0}}, "below_which_half_of_the_heat_is_carried_by_relaxation_times_at_300_K": {"frequency_THz": {"pure": 3.1}, "free_path_nm": {"pure": 370}}, "mean_scattering_rates_of_phonons_at_300_K_per_ns": {"1 THz": {"by_the_defects": 0.8, "by_their_bonds_alone": 0.039, "in_the_pure_crystal": 0.95}, "1.5 THz": {"by_the_defects": 13, "by_their_bonds_alone": 0.22, "in_the_pure_crystal": 2.5}, "2 THz": {"by_the_defects": 710, "by_their_bonds_alone": 0.8, "in_the_pure_crystal": 5.5}, "3 THz": {"by_the_defects": 42, "by_their_bonds_alone": 10, "in_the_pure_crystal": 14}, "4 THz": {"by_the_defects": 76, "by_their_bonds_alone": 50, "in_the_pure_crystal": 41}, "6 THz": {"by_the_defects": 120, "by_their_bonds_alone": 43, "in_the_pure_crystal": 53}}}, "lowest_resonance": {"frequency_THz": 2.0}, "the_guest's_neighbours": [{"to": "4 Si", "distance_Å": 2.49, "stretching_constant_eV_per_Å2": 4.6}, {"to": "6 Si", "distance_Å": 2.78, "stretching_constant_eV_per_Å2": 1.7}], "principal_stiffnesses_against_moving_that_atom_alone_eV_per_Å2": {"Ag": [5.5, 5.5, 5.5]}}, "HSE06": {"mean_conductivity_at_300_K_without_free_carriers_W_per_m_K": {"pure": 167, "1e17 per cm³": 166, "1e18 per cm³": 156, "1e19 per cm³": 126, "1e20 per cm³": 61.9, "1e21 per cm³": 17.9}, "defects_per_cm3_that_lower_it_by": {"a tenth": 1.9e+18, "half": 4.8e+19}, "with_1e20_defects_per_cm3": {"fall_at_300_K_percent": 63, "added_thermal_resistivity_at_300_K_m_K_per_kW": 10, "conductivity_at_300_K_with_part_of_the_scattering_W_per_m_K": {"the change of the bonds alone, as if the guest had no mass": 119}, "other_conductivities_W_per_m_K": {"at 200 K": {"pure": 302, "with_defects": 82.6}, "at 400 K": {"pure": 116, "with_defects": 51.0}, "at 600 K": {"pure": 70.9, "with_defects": 37.9}, "with boundaries that limit free paths to 20 nm, at 300 K": {"pure": 18.1, "with_defects": 13.2}, "with boundaries that limit free paths to 100 nm, at 300 K": {"pure": 46.6, "with_defects": 24.9}, "with boundaries that limit free paths to 1000 nm, at 300 K": {"pure": 97.0, "with_defects": 36.7}}, "below_which_half_of_the_heat_is_carried_by_relaxation_times_at_300_K": {"frequency_THz": {"pure": 3.0}, "free_path_nm": {"pure": 440}}, "mean_scattering_rates_of_phonons_at_300_K_per_ns": {"1 THz": {"by_the_defects": 0.72, "by_their_bonds_alone": 0.032, "in_the_pure_crystal": 0.88}, "1.5 THz": {"by_the_defects": 10, "by_their_bonds_alone": 0.17, "in_the_pure_crystal": 2.3}, "2 THz": {"by_the_defects": 520, "by_their_bonds_alone": 0.63, "in_the_pure_crystal": 5.0}, "3 THz": {"by_the_defects": 48, "by_their_bonds_alone": 7.3, "in_the_pure_crystal": 13}, "4 THz": {"by_the_defects": 81, "by_their_bonds_alone": 44, "in_the_pure_crystal": 39}, "6 THz": {"by_the_defects": 130, "by_their_bonds_alone": 47, "in_the_pure_crystal": 56}}}, "lowest_resonance": {"frequency_THz": 2.1}, "the_guest's_neighbours": [{"to": "4 Si", "distance_Å": 2.49, "stretching_constant_eV_per_Å2": 4.8}, {"to": "6 Si", "distance_Å": 2.77, "stretching_constant_eV_per_Å2": 1.9}], "principal_stiffnesses_against_moving_that_atom_alone_eV_per_Å2": {"Ag": [5.7, 5.7, 5.7]}}, "PBEsol": {"mean_conductivity_at_300_K_without_free_carriers_W_per_m_K": {"pure": 127, "1e17 per cm³": 126, "1e18 per cm³": 119, "1e19 per cm³": 96.6, "1e20 per cm³": 50.2, "1e21 per cm³": 15.5}, "defects_per_cm3_that_lower_it_by": {"a tenth": 1.9e+18, "half": 5.4e+19}, "with_1e20_defects_per_cm3": {"fall_at_300_K_percent": 61, "added_thermal_resistivity_at_300_K_m_K_per_kW": 12, "conductivity_at_300_K_with_part_of_the_scattering_W_per_m_K": {"the change of the bonds alone, as if the guest had no mass": 95.0}, "other_conductivities_W_per_m_K": {"at 200 K": {"pure": 231, "with_defects": 68.0}, "at 400 K": {"pure": 87.3, "with_defects": 40.6}, "at 600 K": {"pure": 52.9, "with_defects": 29.6}, "with boundaries that limit free paths to 20 nm, at 300 K": {"pure": 15.3, "with_defects": 11.4}, "with boundaries that limit free paths to 100 nm, at 300 K": {"pure": 36.2, "with_defects": 20.5}, "with boundaries that limit free paths to 1000 nm, at 300 K": {"pure": 73.1, "with_defects": 29.7}}, "below_which_half_of_the_heat_is_carried_by_relaxation_times_at_300_K": {"frequency_THz": {"pure": 2.6}, "free_path_nm": {"pure": 540}}, "mean_scattering_rates_of_phonons_at_300_K_per_ns": {"1 THz": {"by_the_defects": 1.0, "by_their_bonds_alone": 0.039, "in_the_pure_crystal": 1.1}, "1.5 THz": {"by_the_defects": 19, "by_their_bonds_alone": 0.22, "in_the_pure_crystal": 2.8}, "2 THz": {"by_the_defects": 640, "by_their_bonds_alone": 0.87, "in_the_pure_crystal": 6.3}, "3 THz": {"by_the_defects": 49, "by_their_bonds_alone": 37, "in_the_pure_crystal": 21}, "4 THz": {"by_the_defects": 74, "by_their_bonds_alone": 40, "in_the_pure_crystal": 66}, "6 THz": {"by_the_defects": 140, "by_their_bonds_alone": 69, "in_the_pure_crystal": 84}}}, "lowest_resonance": {"frequency_THz": 2.0}, "the_guest's_neighbours": [{"to": "4 Si", "distance_Å": 2.49, "stretching_constant_eV_per_Å2": 4.6}, {"to": "6 Si", "distance_Å": 2.76, "stretching_constant_eV_per_Å2": 1.7}], "principal_stiffnesses_against_moving_that_atom_alone_eV_per_Å2": {"Ag": [5.5, 5.5, 5.5]}}}, "agreement": "At 300 K, 1e20 of these defects per cm³ lower the mean conductivity by 62% in r²SCAN, 63% in HSE06 and 61% in PBEsol. So the methods agree closely on the added resistivity, whose largest value is 1.18 times the smallest. The lowest resonance is at 2.0 THz in r²SCAN, 2.1 THz in HSE06 and 2.0 THz in PBEsol.", "structure": {"host": {"cell_in_Å": {"r²SCAN": {"a": 5.44}, "HSE06": {"a": 5.432}, "PBEsol": {"a": 5.436}}, "sites_in_r²SCAN": [["Si", "8a", 0.125, 0.125, 0.125]], "origin_choice": 2, "starting_structure": "a measured one from the Crystallography Open Database"}, "the_guest's_place_in_r²SCAN_as_fractions_of_the_cell": [0.875, 0.375, 0.875], "nearby_atoms_in_r²SCAN_in_Å_from_the_guest_with_x_along_a_and_y_in_the_plane_of_a_and_b": [["Ag", 0.0, 0.0, 0.0], ["Si", -1.44, 1.44, 1.44], ["Si", 1.44, -1.44, 1.44], ["Si", 1.44, 1.44, -1.44], ["Si", -1.44, -1.44, -1.44], ["Si", 2.78, 0.0, 0.0], ["Si", 0.0, 0.0, 2.78], ["Si", 0.0, -2.78, 0.0], ["Si", 0.0, 2.78, 0.0], ["Si", 0.0, 0.0, -2.78], ["Si", -2.78, 0.0, 0.0]]}, "notes": {"on all the methods": ["These values are for this defect alone, spread at random, with no clusters or precipitates. The higher concentrations may be far more than the crystal can dissolve.", "A charged defect comes with free carriers or with other defects that balance its charge, and their own scattering is left out, as is any heat that carriers conduct. For a shallow dopant, the free carriers can scatter more than the dopant does.", "Spin–orbit coupling is left out.", "In r²SCAN, the added resistivity at 1e20 per cm³ changes by 2.6% without the finest mesh of wavevectors, by relaxation times.", "The pure crystal's own force constants and scattering rates were calculated once beforehand, in 83 core-hours, which the runs below leave out.", "VASP prints its BRMIX warning once in a charged cell's first, rough run, since that starts from neutral atoms' density. That one is harmless."], "on r²SCAN": ["Left free, it lost some of the symmetry of r²SCAN's structure in the small supercell, but gained under 1 meV by that. The single k-point lacks that symmetry too and is the likely cause, so it was relaxed again with the symmetry held, and that is the structure used."]}, "run_times": ["r²SCAN relaxation in VASP, 3 runs (65 to 217 atoms): 480 to 541 s each on 32 vCPUs (AMD EPYC).", "r²SCAN relaxation in VASP (65 atoms): 55 s on 16 vCPUs (AMD EPYC).", "r²SCAN force constants in VASP (65 atoms): 375 s on 16 vCPUs (Intel Xeon).", "the change in the force constants, and the supercell's stability, 4 runs: 2 to 3 s each on 4 vCPUs (AMD EPYC).", "r²SCAN force constants in VASP, 3 runs (217 atoms): 1,209 to 2,479 s each on 32 vCPUs (AMD EPYC, Intel Xeon).", "the T-matrix, and the Boltzmann equation in phono3py, 3 runs: 295 to 378 s each on 16 vCPUs (AMD EPYC, Intel Xeon).", "the scattering's phase shifts, for any resonances, 3 runs: 67 to 97 s each on 16 vCPUs (AMD EPYC).", "HSE06 relaxation in VASP (65 atoms): 414 s on 16 vCPUs (Intel Xeon).", "HSE06 force constants in VASP (65 atoms): 1,766 s on 16 vCPUs (Intel Xeon).", "PBEsol relaxation in VASP (65 atoms): 49 s on 16 vCPUs (AMD EPYC).", "PBEsol force constants in VASP (65 atoms): 287 s on 16 vCPUs (AMD EPYC)."]}